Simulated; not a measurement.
{"formula": "In2CrF4", "space_group": "P2/m", "property": "phonon spectrum", "method": {"name": "harmonic phonons by finite displacements in r²SCAN+U+rVV10", "program": "Our DFT code for the forces and phonopy 4.13 for the interpolation, with our own scripts for the force constants and sums", "known_error": "In our tests of r²SCAN, 11 of 136 crystals with a measured structure had an imaginary mode, and in 7 crystals whose lowest mode was at 20i to 73i cm⁻¹, VASP's lay within 9 cm⁻¹ of it."}, "notes": ["The force constants are from frozen waves at 12 distinct wavevectors, on a superlattice that is at least 9 Å across.", "The electrons are smeared by 0.15 eV, which weakens any anomaly that comes from the Fermi surface.", "The zone's boundary is listed only where a wave doubles the cell.", "r²SCAN can invent an imaginary mode in a magnetic metal: in our test it gave a stable ferromagnet (hcp Co) a large one, in two programs.", "The k-points can move a metal's low modes far: in our tests a denser mesh raised one by half in one metal, and made a large imaginary one real in another.", "The dispersion's lines are in the reciprocal axes of the conventional cell, and run from Γ up to the wave that doubles the primitive cell. A point with * is interpolated, which is least sure for the lowest branches, and can make a real mode imaginary. On a superlattice under 10 Å across, a low mode with * can be off by half or more, as one was in our test of HfVGe.", "A negative frequency is an imaginary one.", "Wavevectors q are in the reciprocal axes of the conventional cell.", "The remaining notes are on the crystal's structure and ground state.", "r²SCAN+U+rVV10 can choose the wrong magnetic order, or give one to a crystal that really has none."], "caution": "Some of these results are doubtful; see the notes after them.", "values": {"has_imaginary_modes": true, "most_imaginary_frequency_cm-1": -289, "most_imaginary_at": "q = (0, 0, 1/2)", "highest_frequency_cm-1": 433, "optical_frequencies_at_gamma_cm-1": [-286, 34, 67, 73, 77, 96, 133, 141, 174, 186, 191, 192, 234, 290, 296, 381, 399, 419], "frequencies_at_zone_boundary_cm-1": {"q = (0, 0, 1/2)": [-289, -18, 40, 40, 56, 64, 66, 73, 92, 123, 153, 177, 184, 192, 198, 239, 280, 294, 372, 399, 433], "q = (1/2, 0, 0)": [-284, 32, 37, 49, 63, 70, 84, 95, 130, 139, 142, 153, 182, 183, 187, 253, 258, 311, 382, 399, 426], "q = (1/2, 0, 1/2)": [-281, 33, 35, 40, 68, 70, 77, 114, 123, 139, 142, 157, 180, 184, 184, 248, 257, 315, 379, 399, 426], "q = (0, 1/2, 0)": [-144, 48, 77, 84, 95, 110, 133, 133, 151, 154, 162, 182, 200, 211, 233, 275, 291, 298, 356, 368, 425], "q = (1/2, 1/2, 0)": [-109, 51, 61, 94, 94, 101, 113, 121, 134, 134, 173, 174, 219, 221, 242, 256, 287, 308, 353, 369, 417], "q = (1/2, 1/2, 1/2)": [-92, 52, 87, 98, 98, 106, 114, 115, 123, 142, 166, 177, 221, 221, 241, 273, 289, 297, 349, 371, 416], "q = (0, 1/2, 1/2)": [14, 46, 69, 85, 106, 115, 117, 126, 155, 160, 160, 176, 205, 219, 235, 275, 286, 298, 357, 369, 412]}, "dispersion_cm-1": {"(ζ, 0, 0)": {"ζ = 0": [-286, 0, 0, 0, 34, 67, 73, 77, 96, 133, 141, 174, 186, 191, 192, 234, 290, 296, 381, 399, 419], "ζ = 1/8*": [-285, 14, 15, 30, 34, 67, 73, 86, 98, 129, 143, 174, 184, 186, 195, 238, 278, 304, 381, 399, 420], "ζ = 1/4*": [-285, 25, 33, 34, 58, 63, 72, 97, 111, 122, 146, 173, 177, 186, 195, 245, 266, 310, 381, 399, 423], "ζ = 3/8*": [-284, 32, 35, 51, 54, 71, 82, 94, 123, 130, 146, 160, 179, 184, 191, 249, 261, 311, 382, 399, 425], "ζ = 1/2": [-284, 32, 37, 49, 63, 70, 84, 95, 130, 139, 142, 153, 182, 183, 187, 253, 258, 311, 382, 399, 426]}, "(0, ζ, 0)": {"ζ = 0": [-286, 0, 0, 0, 34, 67, 73, 77, 96, 133, 141, 174, 186, 191, 192, 234, 290, 296, 381, 399, 419], "ζ = 1/8*": [-250, 8, 18, 51, 52, 73, 81, 94, 116, 134, 135, 179, 192, 194, 201, 230, 287, 297, 378, 408, 409], "ζ = 1/4": [-191, 33, 49, 74, 82, 90, 92, 117, 121, 147, 182, 184, 193, 203, 219, 227, 282, 299, 375, 385, 423], "ζ = 3/8*": [-160, 44, 67, 83, 92, 112, 113, 122, 142, 158, 180, 184, 198, 216, 224, 263, 278, 299, 367, 372, 426], "ζ = 1/2": [-144, 48, 77, 84, 95, 110, 133, 133, 151, 154, 162, 182, 200, 211, 233, 275, 291, 298, 356, 368, 425]}, "(0, 0, ζ)": {"ζ = 0": [-286, 0, 0, 0, 34, 67, 73, 77, 96, 133, 141, 174, 186, 191, 192, 234, 290, 296, 381, 399, 419], "ζ = 1/8*": [-286, -8, 13, 20, 35, 65, 73, 77, 97, 130, 144, 174, 186, 190, 194, 235, 289, 296, 379, 399, 422], "ζ = 1/4*": [-287, -14, 26, 37, 38, 62, 73, 75, 96, 126, 149, 175, 185, 190, 196, 236, 285, 295, 375, 399, 427], "ζ = 3/8*": [-288, -17, 36, 39, 53, 60, 71, 73, 93, 124, 152, 176, 184, 191, 198, 238, 282, 295, 373, 399, 432], "ζ = 1/2": [-289, -18, 40, 40, 56, 64, 66, 73, 92, 123, 153, 177, 184, 192, 198, 239, 280, 294, 372, 399, 433]}}, "density_of_states": {"bin_width_cm-1": 25, "percent_of_modes": [1, 6, 9, 10, 10, 7, 6, 10, 6, 5, 5, 4, 3, 0, 5, 3, 6, 0], "percent_imaginary": 4.8}, "mean_frequency_cm-1": null, "zero_point_energy_meV_per_atom": null, "vibrational_entropy_J_per_K_mol_atoms": null, "isochoric_heat_capacity_J_per_K_mol_atoms": null}, "structure": {"cell": {"a": 4.926, "b": 3.127, "c": 7.743, "beta": 106.65}, "sites": [["In", "2m", 0.3109, 0, 0.6232], ["Cr", "1b", 0, 0.5, 0], ["F", "2m", 0.0762, 0, 0.8524], ["F", "2n", 0.443, 0.5, 0.1811]], "relaxed_in": "r²SCAN+U+rVV10 (U = 1 eV on Cr)", "starting_structure": "a calculated one from the Alexandria database"}, "ground_state": {"method": "r²SCAN+U+rVV10", "program": "our DFT code", "energy_above_hull_meV_per_atom": 155, "magnetic_order": "antiferromagnetic", "kind_of_order_is_decided_in_this_method": false}, "notes_on_the_results": {"notes": ["The imaginary modes weren't calculated again with more k-points, although too few can make one where the bands are steep.", "There are imaginary modes at 11 of the 12 wavevectors that were calculated. The lowest calculated mode is 289i cm⁻¹ at q = (0, 0, 1/2). It has 100% of its kinetic energy on F, and moves the atoms mostly along b. F moves furthest. So the crystal, as calculated, would distort at 0 K.", "The sums over the modes don't count as values, since they need every mode to be real. With every imaginary mode, which is 4.8% of all, taken as a real one of the same size, the sums over the zone give a mean frequency of 188 cm⁻¹, a zero-point energy of 35.0 meV per atom, and at 298 K an entropy of 33.5 and a heat capacity of 22.9 J/(K·mol of atoms). The lowest gap in the spectrum runs from 315 to 349 cm⁻¹.", "It's calculated as a metal, without LO–TO splitting, so if the real crystal has a gap, the top of each band of modes may be too low.", "The forces are those of its calculated antiferromagnetic order at 0 K.", "The remaining notes are on the crystal's structure and ground state.", "The crystal's strongest bonds, judged by their lengths, formed layers before its relaxation, and now form a three-dimensional network.", "The magnetic order is undecided, since the lowest states are too close to rank with confidence.", "The crystal comes out as a metal with its U, which suits insulators: a U favours moments, and an order of charges or orbitals that would open a gap can be missed."]}, "run_times": {"this_property": ["Our DFT code, r²SCAN+U+rVV10 single point, 89 runs (spin-polarised): from 28 s (14 atoms, 384 k-points) to 4.8 min (28 atoms, 192 k-points) on 16 vCPUs, summing to 3.0 h.", "phonopy, phonon spectrum and thermal properties from given force constants (7 atoms): 2 s on 4 vCPUs (Intel Xeon).", "phonopy, phonon density of states from given force constants (7 atoms): 1 s on 4 vCPUs (Intel Xeon).", "phonopy, phonon dispersion from given force constants (7 atoms): 1 s on 4 vCPUs (Intel Xeon).", "Together these used 48 vCPU-hours."]}}